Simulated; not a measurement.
{"formula": "YGaTe3", "space_group": "Ama2", "property": "one free layer's structure and bands, and the energy to peel it off the crystal", "method": {"name": "r²SCAN+rVV10, with HSE06 for the gap that is marked so", "program": "dft", "known_error": "In our tests its exfoliation energies lay within the wide scatter of measurements for three crystals and 35% under the one measurement for a fourth, the gaps of 11 monolayers were on average a fifth narrower than tunnelling spectra give on a substrate (which itself narrows them), and the ionisation energies of three dichalcogenides were within 0.15 eV of the usual values on a substrate, so that with the narrow gaps their affinities came out 0.4 to 0.6 eV too large, while wide-gap BN's ionisation energy was 1.5 eV too small. Those tests were all without HSE06."}, "notes": ["The layer's other figures leave out spin–orbit coupling.", "The shortest contact between the crystal's layers is Te–Te.", "The layer was relaxed with about 14 Å of vacuum between its images, keeping its symmetry, and wasn't tested for distortions or unstable vibrations. Its cell is converged to about 0.3% by its stress, with any steps made between relaxations in fixed cells.", "The space group and the ground state are the bulk crystal's, as are the sizes of the errors in the later notes, though their warnings about the method hold for the layer too.", "The remaining notes are on the crystal's structure and ground state.", "Without spin–orbit coupling, a narrow gap in r²SCAN+rVV10 of a compound of Sb, Te, Hg or Tl can be too wide as well as too narrow.", "With spin–orbit coupling a gap in r²SCAN+rVV10 is usually too narrow, so it needn't be nearer the real one than the gap without."], "caution": "Some of these results are doubtful; see the notes after them.", "structure": {"free_layer": {"layer_group_in_its_standard_setting": "pm2_1n", "cell": {"a": 4.247, "b": 7.101, "gamma": 90.0}, "columns": ["element", "x", "y", "height_Å"], "atoms": [["Y", 0.5, 0.5405, -1.933], ["Y", 0.0, 0.0405, 1.933], ["Ga", 0.0, 0.9607, -3.06], ["Ga", 0.5, 0.4607, 3.06], ["Te", 0.5, 0.8165, -4.319], ["Te", 0.0, 0.3212, -3.393], ["Te", 0.0, 0.8004, -0.647], ["Te", 0.5, 0.3004, 0.647], ["Te", 0.5, 0.8212, 3.393], ["Te", 0.0, 0.3165, 4.319]], "relaxed_in": "r²SCAN+rVV10"}, "bulk_crystal": {"cell": {"a": 4.266, "b": 23.641, "c": 7.068}, "sites": [["Y", "4b", 0.25, 0.168, 0], ["Ga", "4b", 0.25, 0.3784, 0.0747], ["Te", "4b", 0.25, 0.0687, 0.7189], ["Te", "4b", 0.25, 0.2769, 0.2401], ["Te", "4b", 0.25, 0.3959, 0.7139]], "relaxed_in": "r²SCAN+rVV10", "starting_structure": "a guess, made by putting other elements into a known structure and scaling its cell"}}, "values": {"exfoliation_energy_meV_per_Å2": 10.6, "exfoliation_energy_meV_per_atom": 32, "exfoliation_energy_from_a_better_stacking_meV_per_Å2": 15.0, "layer_band_gap_eV": 0.84, "layer_gap_is_direct": true, "layer_valence_top_at": "Γ", "layer_conduction_bottom_at": "Γ", "layer_band_gap_hse06_eV": 1.22, "layer_band_gap_with_spin_orbit_eV": 0.68, "layer_ionisation_energy_eV": 5.55, "layer_electron_affinity_eV": 4.7, "layer_magnetic_order": "none", "layer_thickness_between_outermost_nuclei_Å": 8.64, "layer_strain_when_freed_percent": {"least": -0.4, "greatest": 0.5}, "layer_spacing_in_the_crystal_Å": 11.82, "shortest_contact_between_layers_Å": 3.89}, "ground_state": {"method": "r²SCAN+rVV10", "program": "dft", "energy_above_hull_meV_per_atom": 55, "magnetic_order": "none"}, "notes_on_the_results": {"notes": ["By an estimate from runs of rigid layers, the crystal would gain 4.4 meV/Å² by sliding its layers to another stacking.", "Where the edges lie is less sure than the gap, since other valleys may come close.", "In HSE06, by the DFT code, at the same positions and without spin–orbit coupling, the layer's gap is 1.22 eV, direct or nearly so. The crystal's gap in HSE06 is 1.04 eV.", "In the DFT code's r²SCAN+rVV10, the layer's gap is 0.68 eV with spin–orbit coupling and 0.84 eV without."]}, "run_times": {"this_property": ["r²SCAN+rVV10 single point, 7 runs (10 atoms): from 20 s (18 k-points) to 57 s (160 k-points) on 4 vCPUs (AMD EPYC), summing to 4.7 min.", "r²SCAN+rVV10 single point, 24 runs (10 atoms, 160 k-points): 16 to 37 s each on 16 vCPUs, summing to 8.5 min.", "r²SCAN+rVV10 relaxation in a fixed cell, 4 runs (10 atoms, 40 k-points, cell with vacuum, 5 steps): 19 to 23 s each on 16 vCPUs (AMD EPYC), summing to 81 s.", "r²SCAN+rVV10 single point with band energies, 2 runs (10 atoms, bands at 66 k-points): 25 s (30 k-points) and 29 s (40 k-points, cell with vacuum) on 16 vCPUs (AMD EPYC).", "r²SCAN+rVV10 single point with band energies, 2 runs (10 atoms, bands at 9 k-points): 39 s (40 k-points, cell with vacuum) and 41 s (30 k-points) on 4 vCPUs (AMD EPYC).", "HSE06 single point with band energies (10 atoms, 18 k-points, bands at 2 k-points): 31 s on 32 vCPUs (AMD EPYC).", "HSE06 single point with band energies (10 atoms, 56 k-points, bands at 2 k-points): 45 s on 16 vCPUs (AMD EPYC).", "r²SCAN+rVV10+SOC single point with band energies, 2 runs (10 atoms, 18 k-points): 39 s (bands at 12 k-points) and 39 s (with a search for the band edges over many further k-points) on 16 vCPUs (AMD EPYC).", "Together these used 4.1 vCPU-hours."]}}